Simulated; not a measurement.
{"formula": "ScZr3Fe", "space_group": "Pnma", "property": "Bader charges", "method": {"name": "r²SCAN, with Bader's analysis of the density", "program": "our DFT code", "known_error": "In our tests on over 100 crystals, our DFT code's and VASP's mean charges of an element differed by 0.01 e in the median, and by about 0.3 e at most, in perchlorates, where our DFT code's match a calculation with all the electrons."}, "notes": ["Sites are numbered by element in the order of the structure's list, and are given only where an element's atoms differ by 0.05 e or more.", "A Bader charge is not an oxidation state: in a salt it's usually smaller, and in an alloy it also counts how the atoms share the space.", "Our own script averages the atoms' charges, and gives any maximum of the density on a bond between two like atoms of a non-metal or metalloid to those atoms.", "Electrons between the atoms, as in an electride, count as an atom's unless the density has a maximum there.", "The remaining notes are on the crystal's structure and ground state.", "r²SCAN puts the magnetic metals Cr, Fe and Co too low in energy beside many of their compounds, so one that has been made can seem unstable, most of all where that element is among its competing phases.", "r²SCAN can give a metal moments that are too large, or that the real one lacks, and can choose the wrong order."], "values": {"mean_charges_e": {"Sc": 1.19, "Zr": 0.29, "Fe": -2.05}, "charges_of_unlike_sites_e": {"Zr1": 0.75, "Zr2": 0.49, "Zr3": -0.38}, "mean_basin_volumes_Å3": {"Sc": 14.9, "Zr": 22.9, "Fe": 23.1}}, "structure": {"cell": {"a": 10.549, "b": 3.246, "c": 12.478}, "sites": [["Sc", "4c", 0.1881, 0.25, 0.0109], ["Zr", "4c", 0.0411, 0.25, 0.6028], ["Zr", "4c", 0.2826, 0.25, 0.7559], ["Zr", "4c", 0.4683, 0.25, 0.3219], ["Fe", "4c", 0.1515, 0.25, 0.408]], "relaxed_in": "r²SCAN", "starting_structure": "a calculated one from the Alexandria database"}, "ground_state": {"method": "r²SCAN", "program": "our DFT code", "energy_above_hull_meV_per_atom": 132, "magnetic_order": "antiferromagnetic"}, "run_times": {"this_property": ["Our DFT code, r²SCAN single point with Bader charges (20 atoms, 216 k-points, spin-polarised): 2.8 min on 16 vCPUs (AMD EPYC)."]}}